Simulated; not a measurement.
{"formula": "ZrTi3Ru2", "space_group": "P4/mmm", "property": "plasma frequency and Fermi velocity", "method": {"name": "r²SCAN", "program": "The DFT code and BoltzTraP2 26.3.1", "known_error": "In our tests on 28 metals, its plasma frequencies missed the measured ones by 13% in the median and were mostly too high, most of all in the magnets Fe and FeSn, at 1.7 and 2.6 times the measured."}, "notes": ["BoltzTraP2 interpolated the bands from 510 irreducible k-points. The sums over the Fermi surface are at 300 K, without spin–orbit coupling. The plasma frequency is Drude's, unscreened. All electrons are taken to have one mean free path λ, which isn't calculated. Correlations that make electrons heavier are left out."], "values": {"plasma_frequency_eV": 3.87, "rms_fermi_velocity_1e5_m_per_s": 3.86, "resistivity_times_mean_free_path_1e-16_ohm_m2": 13.5, "lowest_plasma_frequency_eV": 3.13, "highest_plasma_frequency_eV": 4.19, "resistivity_times_mean_free_path_along_best_axis_1e-16_ohm_m2": 11.6, "resistivity_times_mean_free_path_along_worst_axis_1e-16_ohm_m2": 20.3}, "structure": {"cell": {"a": 3.09, "c": 10.153}, "sites": [["Zr", "1a", 0, 0, 0], ["Ti", "1d", 0.5, 0.5, 0.5], ["Ti", "2h", 0.5, 0.5, 0.202], ["Ru", "2g", 0, 0, 0.3487]], "relaxed_in": "r²SCAN", "starting_structure": "a calculated one from the Alexandria database"}, "ground_state": {"method": "r²SCAN", "program": "dft", "energy_above_hull_meV_per_atom": 43, "magnetic_order": "none"}, "notes_on_the_results": {"notes": ["The plasma frequency is 4.19 eV in the ab plane and 3.13 along c, with a root mean square of 3.87. On their own k-mesh, these sums have 0.62 states per eV and atom at the Fermi level.", "The resistivity times λ is 11.6 × 10⁻¹⁶ Ω m² in the ab plane and 20.3 along c, with a harmonic mean of 13.5."]}, "run_times": {"this_property": ["r²SCAN single point with band energies, 4 runs (6 atoms, 486 k-points): from 13 s (bands at 84 k-points) to 29 s (bands at 320 k-points) on 4 vCPUs (AMD EPYC), summing to 86 s.", "r²SCAN single point with band energies (6 atoms, 486 k-points, bands at 510 k-points): 8 s on 16 vCPUs (AMD EPYC).", "BoltzTraP2, band interpolation and Boltzmann transport, 3 runs (6 atoms, 5 bands): from 3 s (84 irreducible k-points) to 5 s (510 irreducible k-points) on 4 vCPUs (AMD EPYC), summing to 12 s.", "Together these used 8.7 vCPU-minutes."]}}